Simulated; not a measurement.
{"formula": "Cs3Re3S4I4", "space_group": "Fm-3m", "property": "orbital make-up of the electronic states", "method": {"name": "r²SCAN+rVV10, with Löwdin's projections of the states", "program": "our DFT code", "known_error": "In our tests on 61 crystals, our DFT code and VASP agreed within 0.05 eV on a centre and 1 point on a share nine times in ten, but another choice of orbitals often changes a share by 10 to 60% of itself, and typically moves a centre by 0.1 eV, or by 0.3 for an early metal's d and 0.7 for a metal's p."}, "notes": ["Our DFT code projects the states on free atoms' orbitals, made orthogonal by Löwdin's method, and our own script averages over energy, so counts and shares are approximate.", "A shell's centre is the mean energy of the middle 80% of its filled states, over all its element's atoms, and its marks are the means around their 10% and 90% points. Its count includes its share of the bonds, so a formally empty shell has one too.", "Energies are from the valence-band top, and states are counted down to −12 eV, or −17 for Cs 5p, S 3p and I 5p. A shell may have gaps between its marks, so its centre is a mean and needn't be a level. Weight in a distant band can pull a mark far out, and the centre too.", "The shares of the highest filled and the lowest empty state are means over any states that are degenerate with them. Those within 0.3 eV can differ, since a flatter band nearby can outweigh that state.", "The rest of the states lies in shells that aren't named, such as most elements' outer s, or in no orbital, as between the atoms. Most metals' empty p shells aren't projected on, so their neighbours' counts and shares take in part of that weight.", "The empty d shell of Cs isn't projected on, so the other atoms' shares take in part of that weight.", "These states are calculated without spin–orbit coupling, which would split Cs 5p, I 5p and Re 5d.", "The remaining notes are on the crystal's structure and ground state.", "The gap in r²SCAN+rVV10 is typically 20 to 30% too narrow, by our tests.", "With spin–orbit coupling a gap in r²SCAN+rVV10 is usually too narrow, so it needn't be nearer the real one than the gap without."], "caution": "The crystal's structure or ground state is in some doubt; see the notes after the results.", "structure": {"cell": {"a": 15.795}, "sites": [["Cs", "24d", 0, 0.25, 0.25], ["Re", "24e", 0.1159, 0, 0], ["S", "32f", 0.1076, 0.1076, 0.1076], ["I", "8c", 0.25, 0.25, 0.25], ["I", "24e", 0.2928, 0, 0]], "relaxed_in": "r²SCAN+rVV10", "starting_structure": "a measured one from the Crystallography Open Database"}, "values": {"filled_shells": {"Cs 5p": {"electrons_per_atom": 6.0, "centre_eV": -7.43, "lower_mark_eV": -7.6, "upper_mark_eV": -7.2}, "Re 5d": {"electrons_per_atom": 5.5, "centre_eV": -2.92, "lower_mark_eV": null, "upper_mark_eV": -0.3}, "S 3p": {"electrons_per_atom": 4.5, "centre_eV": -3.01, "lower_mark_eV": null, "upper_mark_eV": -0.5}, "I 5p": {"electrons_per_atom": 5.5, "centre_eV": -1.12, "lower_mark_eV": -2.7, "upper_mark_eV": -0.2}}, "shares_within_0.3_eV_of_the_valence_band_top_percent": {"I 5p": 52, "Re 5d": 27, "S 3p": 18, "the rest": 3}, "shares_within_0.3_eV_of_the_conduction_band_bottom_percent": {"Re 5d": 77, "S 3p": 11, "I 5p": 6, "the rest": 6}, "shares_of_the_highest_filled_state_percent": {"I 5p": 72, "S 3p": 18, "Re 5d": 8, "the rest": 2}, "shares_of_the_lowest_empty_state_percent": {"Re 5d": 54, "I 5p": 16, "S 3p": 14, "the rest": 16}}, "ground_state": {"method": "r²SCAN+rVV10", "program": "our DFT code", "energy_above_hull_meV_per_atom": 0, "magnetic_order": "none"}, "notes_on_the_results": {"notes": ["Part of Re 5d lies far down, among the s bands, which pull its lower mark down to −5.7 eV, so that isn't given as a value.", "Part of S 3p lies far down, among the s bands, which pull its lower mark down to −5.6 eV, so that isn't given as a value.", "The highest energy at which Cs 5p holds most of the states is −7.28 eV, and the next band begins 1.00 eV above that.", "The remaining notes are on the crystal's structure and ground state.", "The ground state's band edges weren't searched for again with spin–orbit coupling, so its gap with that may be too wide."]}, "run_times": {"this_property": ["Our DFT code, r²SCAN+rVV10 single point with density of states (28 atoms, 3×3×3 k-mesh, 6×6×6 k-mesh for the density of states): 51 s on 16 vCPUs (AMD EPYC)."]}}